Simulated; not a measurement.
{"formula": "PbTe", "space_group": "Fm-3m", "property": "shifts of the vibrations at Γ with pressure", "method": {"name": "harmonic modes at Γ, from force constants by displacements in r²SCAN+rVV10, in cells with 2% less and more volume, with the shape and atoms relaxed", "program": "The DFT code, with our own scripts for the modes and their slopes", "known_error": "In our tests on 14 insulators without moments, half of 62 measured slopes, all under 10 cm⁻¹ per GPa, were met within 0.4, and nine in ten within 1.1."}, "notes": ["A Grüneisen parameter is −d ln ν/d ln V, and a slope is that times the frequency over the bulk modulus, both at zero pressure and 0 K.", "Under 50 cm⁻¹ neither a Grüneisen parameter nor a slope counts as a value, since a small error in the forces can change them much.", "In our tests, two codes' Grüneisen parameters differed by up to 0.15 for lines above 170 cm⁻¹, and mostly by up to 0.4 for those from 90 to 150, and none under 90 was compared. For a line near 90 cm⁻¹ that pressure softens fast, they were −5.9 and −4.4.", "Polar modes are taken at their transverse frequencies.", "The vibrations are calculated without spin–orbit coupling, which can shift them with such heavy atoms.", "The remaining notes are on the crystal's structure and ground state.", "The ground state's two gaps alone don't show whether spin–orbit coupling has inverted the bands.", "Without spin–orbit coupling, the gap in r²SCAN+rVV10 of a compound of Pb, Bi or Po can be far wider than the real one, as it is in PbTe and Bi₂Te₃.", "With spin–orbit coupling a gap in r²SCAN+rVV10 is usually too narrow, unless the bands are inverted, so it needn't be nearer the real one than the gap without."], "structure": {"cell": {"a": 6.49}, "sites": [["Pb", "4a", 0, 0, 0], ["Te", "4b", 0.5, 0.5, 0.5]], "relaxed_in": "r²SCAN+rVV10", "starting_structure": "a calculated one from the Materials Project"}, "values": {"highest_mode_slope_cm-1_per_GPa": null, "highest_mode_gruneisen_parameter": null, "least_gruneisen_parameter_of_modes_from_50_cm-1": null, "modes": [{"frequency_cm-1": 35, "symmetry": "T1u", "allowed_in": "infrared", "gruneisen_parameter": null, "slope_cm-1_per_GPa": null, "kinetic_energy_and_motion": "Te 62%, Pb 38%"}], "bulk_modulus_GPa": 45}, "measured": ["The measured highest zone-centre phonon that isn't an LO mode is 31.7 cm⁻¹, a transverse optical mode, at 300 K (quoted by Zhang et al., Physical Review B, 2009).", "A measured frequency includes anharmonicity, which a harmonic one leaves out, and a mode that the measurement doesn't see can lie higher.", "Measured: bulk modulus 45.6 GPa (rock salt, 0 K, ultrasonic wave velocity in single crystal).", "Measured: bulk modulus 41.1 GPa (single crystal, 303.2 K, from single-crystal elastic constants).", "Measured: bulk modulus 38.9 GPa (6-coordinated)."], "ground_state": {"method": "r²SCAN+rVV10", "program": "dft", "energy_above_hull_meV_per_atom": 0, "magnetic_order": "none"}, "notes_on_the_results": {"notes": ["A separate calculation of its harmonic spectrum, by frozen waves, found no imaginary mode at its own wavevectors.", "The remaining notes are on the crystal's structure and ground state.", "The crystal's relaxation began in space group Pnma with 8 atoms in the primitive cell, and ended within 0.03 Å of the higher symmetry of space group Fm-3m."]}, "run_times": {"this_property": ["r²SCAN+rVV10 relaxation in a fixed cell, 3 runs (2 atoms, 8×8×8 k-mesh, 1 step): 5 to 6 s each on 4 vCPUs (AMD EPYC), summing to 16 s.", "r²SCAN+rVV10 finite-difference Γ-point phonons with their ground state (2 atoms, 7×7×7 k-mesh): 11 s on 4 vCPUs (AMD EPYC).", "r²SCAN+rVV10 finite-difference Γ-point phonons with their ground state, 3 runs (2 atoms, 11×11×11 k-mesh): 8 to 9 s each on 16 vCPUs (AMD EPYC), summing to 26 s.", "Together these used 8.7 vCPU-minutes."]}}